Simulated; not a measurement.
{"formula": "Ag2InS3", "space_group": "Fdd2", "property": "band gap", "method": {"name": "HSE06, without phonons or spin–orbit coupling, but for the values that name the coupling", "program": "dft", "known_error": "In our tests HSE06 closed several narrow gaps, of up to 0.3 eV, and an optical one of 0.75 eV. A zero can also be false where the real crystal has a lower symmetry."}, "notes": ["The calculation keeps the crystal's symmetry, so it could miss a gap that needs orbitals or charges to order, or atoms to pair."], "structure": {"cell": {"a": 8.153, "b": 24.528, "c": 11.48}, "sites": [["Ag", "8a", 0, 0, 0], ["Ag", "8a", 0, 0, 0.4954], ["Ag", "16b", 0.0051, 0.1667, 0.4912], ["In", "16b", 0.0096, 0.3326, 0.4953], ["S", "16b", 0.0023, 0.2494, 0.8717], ["S", "16b", 0.0051, 0.4172, 0.8718], ["S", "16b", 0.0073, 0.4153, 0.3683]], "relaxed_in": "r²SCAN", "starting_structure": "a calculated one from the Alexandria database"}, "values": {"band_gap_eV": 0.0, "band_gap_with_spin_orbit_eV": 0.0}, "ground_state": {"method": "r²SCAN", "program": "dft", "energy_above_hull_meV_per_atom": 76, "band_gap_eV": 0.0, "magnetic_order": "none"}, "notes_on_the_results": {"notes": ["When HSE06 is made self-consistent with spin–orbit coupling, there is still no gap."]}, "run_times": {"this_property": ["HSE06 single point with band energies (24 atoms, 32 k-points, bands at 6 k-points): 2.0 min on 32 vCPUs (Intel Xeon).", "HSE06 single point (24 atoms, 32 k-points): 27 s on 32 vCPUs (AMD EPYC).", "r²SCAN+SOC single point with band energies (24 atoms, 48 k-points, with a search for the band edges over many further k-points): 2.6 min on 16 vCPUs (Intel Xeon).", "HSE06+SOC single point with band energies (24 atoms, 32 k-points, bands at 2 k-points): 54 min on 8 vCPUs (Intel Xeon).", "Together these used 9.2 vCPU-hours."]}}